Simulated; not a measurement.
{"subject": "Diffusion of one W adatom on two layers of pseudomorphic Pd on Ru(0001)", "series": ["Adatoms on two layers of pseudomorphic Pd on Ru(0001), in which the adatom changes", "W adatoms on Ru(0001), with a pseudomorphic cap beneath them, in which the cap changes"], "substrate": "The cell has Pd₃₂Ru₄₈ and one adatom, in 10.79 × 10.79 Å at 60°, and is 24.0 Å high. It was cut from the hcp crystal (a = 2.697 Å in r²SCAN+rVV10, and r²SCAN+rVV10's c/a of 1.577), with close-packed rows along x, and its lowest 32 atoms are held. The added element's arrangement is a chosen model, begun on the sites that continue the metal's own stacking, and wasn't compared with others, such as mixed, clustered or misfitted ones. The clean slab was relaxed in each semilocal method, also from one random shake, which found nothing lower by over 0.02 eV. No other reconstruction was tried, whatever the real face does.", "method": {"r²SCAN+rVV10": "Plane-wave PAW in the DFT code, with a cutoff of 450 eV (the middle of a smooth one), 3 × 3 k-points centred on Γ, Gaussian smearing of 0.15 eV extrapolated to zero, and a dipole correction. Spin is collinear, with a free moment. Each site and saddle is converged to 0.03 eV/Å on DFT's own forces, and each saddle's DFT curvature along its path is negative or nearly zero, unless a doubt says otherwise. Forces had an SCF tolerance of 1e-6 eV an atom, which is looser than the default. Each energy had the default, and the program's search for lower electronic states.", "PBEsol": "Converged in the same way at its own lattice constant (-0.2%), with a cutoff of 420 eV. Its points began at r²SCAN+rVV10's, and it had no search of its own for other sites or paths.", "RPBE": "Converged in the same way at its own lattice constant (+1.4%), with a cutoff of 420 eV. Its points began at r²SCAN+rVV10's, and it had no search of its own for other sites or paths.", "search": "The learned potential PET-MAD-S v1.6.0 and then PET-OMAD-S v1.0.0, corrected to this case's 27 r²SCAN+rVV10 points, proposed the structures. From 6 unlike places it found 3 sites and traced 4 paths between sites, and 6 exchanges with one surface atom, of which DFT followed the lowest if it came within about 0.6 eV of the hops. Every energy here is DFT's, but which sites a saddle joins, and the stability of each point in other directions, rest on that corrected potential.", "left_out": "The energies have no zero-point or thermal part, and no spin–orbit coupling. The cell is neutral, and the surface has no defects but those named."}, "known_errors": ["No measurement on a strained, capped, alloyed or partly covered metal was compared. Against 87 measured barriers on flat faces, mostly of metals, r²SCAN+rVV10's median error is 26% (0.08 eV), more often too high than too low, which misses our mark of 20%. Between cases that share an adatom or a substrate and differ by over 0.1 eV, it has the right order in 169 of 186 pairs, with a mean error of 47% of the mean difference. The measurements have errors too, and those of different laboratories sometimes differ severalfold. On the 67 that all three have, the median errors are 25% in r²SCAN+rVV10, 26% in PBEsol and 19% in RPBE.", "Against 26 measured adsorption energies of metal atoms, nearly all on metals, r²SCAN+rVV10's median error is 26% (0.53 eV; always guessing the measured median gives 15%), and it binds too strongly in 21. That misses our mark of 10%.", "A harder search from other starts, begun on another potential, was made for 24 random cases of this sort. It changed none of 31 barriers by over 0.03 eV, and 2 more had a value in only one of the searches. Rearranged structures are only met by chance, and it met one over 0.1 eV below the usual search's lowest in 1 of those cases. In one its lowest site was 1.6 eV (20%) higher.", "In 15 random cases on flat metals, two more layers with a finer k-mesh and more vacuum changed barriers by a mean of 0.01 eV (2% of their mean size) and at most 0.03 eV, and adsorption energies by a mean of 0.04 eV (1% or less of their mean size) and at most 0.14 eV. In 1 case the larger cell gave no barrier. In one more the two cells' lowest sites were unlike structures, 2.8 eV apart.", "In 11 random cases on flat metals, a wider cell changed barriers by a mean of 0.01 eV (3% of their mean size) and at most 0.07 eV, and adsorption energies by a mean of 0.04 eV (1% of their mean size) and at most 0.11 eV. In one more the two cells' lowest sites were unlike structures, 1.1 eV apart."], "meanings": "An adsorption energy is from the clean slab and the free atom, and is negative where the atom binds. A barrier for hopping is the highest saddle on the lowest route that was found from the adatom's lowest site to a copy of it, less that site's energy. A structure counts as rearranged, and not as a site, if an atom of the slab has left its place, or if the adatom lies over 2 Å below where it would touch the slab from above (by covalent radii). In an exchange the adatom takes a surface atom's place, and that atom becomes the adatom. Its barrier also counts from the lowest site.", "energies_eV": {"barrier for hopping, in the easiest direction": {"r²SCAN+rVV10": 0.134, "PBEsol": 0.1, "RPBE": 0.177}, "barrier for exchange with a surface atom": {"r²SCAN+rVV10": 0.615, "PBEsol": 0.804, "RPBE": 0.521}, "adsorption energy": {"r²SCAN+rVV10": -4.735, "PBEsol": -5.613, "RPBE": -4.28}, "energy after an exchange, from the adatom's lowest site": {"r²SCAN+rVV10": -3.176}}, "agreement_between_methods": ["The barrier for hopping spans 0.077 eV among these 3 methods, or 56% of their mean size.", "The adsorption energy spans 1.333 eV among these 3 methods, or 27% of their mean size.", "Of the easiest hop and exchange, the easiest hop is lower in r²SCAN+rVV10, PBEsol and RPBE.", "They agree on the sign of each energy that more than one of them gives."], "rates_per_second": {"about": "At 25, 100, 250 and 400 °C, for crossing one copy of that saddle from the site that its barrier counts from, by transition-state theory with no tunnelling or recrossing. The prefactors haven't been checked against measurements, and an error of 0.1 eV in a barrier changes a rate 49-fold at 25 °C and 5.6-fold at 400 °C.", "hopping, in the easiest direction": {"prefactor": "6.2e12, 7.8e12, 1.1e13, 1.4e13 (assumed to be kT/h, so these rates may be tenfold off or more)", "note": "The barrier is under 3 kT from 250 °C in r²SCAN+rVV10 and PBEsol. The motion is then no longer by separate hops, and the rate is only a scale.", "r²SCAN+rVV10": "3.4e10, 1.2e11, 5.6e11, 1.4e12", "PBEsol": "1.3e11, 3.5e11, 1.2e12, 2.5e12", "RPBE": "6.3e9, 3.2e10, 2.1e11, 6.6e11", "fastest_over_slowest": "20, 11, 5.5, 3.8"}, "exchange with a surface atom": {"prefactor": "6.2e12, 7.8e12, 1.1e13, 1.4e13 (assumed to be kT/h, so these rates may be tenfold off or more)", "r²SCAN+rVV10": "2.5e2, 3.8e4, 1.3e7, 3.5e8", "PBEsol": "1.6e-1, 1.1e2, 2.0e5, 1.3e7", "RPBE": "9.7e3, 7.1e5, 1.0e8, 1.8e9", "fastest_over_slowest": "6.1e4, 6.6e3, 5.3e2, 1.3e2"}}, "routes_in_r²SCAN+rVV10": {"barrier for hopping, in the easiest direction": "Routes of this height span the whole plane. On the corrected potential one of them has 4 moves, of 0.8, 0.8, 0.8 and 0.8 Å, and advances by (2.7, 0.0) Å.", "barrier for exchange with a surface atom": "On the corrected potential the Pd atom that is pushed out ends 2.2 Å from where the adatom was."}, "sites_and_saddles_in_r²SCAN+rVV10": {"lowest site": {"place": "a bridge", "nearest_neighbours_A": "2 Pd at 2.29, 1 Pd at 2.49, 1 Pd at 2.53", "height_over_the_clean_slab's_outermost_atom_A": 1.53, "most_displaced_atom_of_the_slab": "Pd, by 0.36 Å", "adatom's_Bader_charge_e": 0.92, "adatom's_Hirshfeld_moment_muB": 0.85, "cell's_moment_muB": 0.58, "change_in_the_work_function_eV": -0.55, "atoms_around_the_adatom_A": "W 0.00 0.00 0.00; Pd -1.61 0.05 -1.63; Pd 1.61 0.05 -1.63; Pd 0.00 -2.17 -1.22; Pd 0.00 2.23 -1.19; Pd 0.00 -0.74 -3.80; Pd 2.74 -2.33 -1.50; Pd -2.74 -2.33 -1.50; Pd 2.74 2.41 -1.50; Pd -2.74 2.41 -1.50"}, "saddle of the hop": {"energy_over_the_lowest_site_eV": 0.134, "place": "0.2 Å from an fcc hollow (above no atom of the second layer)", "nearest_neighbours_A": "2 Pd at 2.29, 1 Pd at 2.34", "height_over_the_clean_slab's_outermost_atom_A": 1.56, "most_displaced_atom_of_the_slab": "Pd, by 0.21 Å", "adatom's_Bader_charge_e": 0.89, "adatom's_Hirshfeld_moment_muB": 0.9, "cell's_moment_muB": 0.46, "change_in_the_work_function_eV": -0.59, "adatom's_rough_share_of_the_motion_along_the_path": 0.49, "atoms_around_the_adatom_A": "W 0.00 0.00 0.00; Pd -1.55 -0.59 -1.57; Pd 1.55 -0.59 -1.57; Pd 0.00 1.89 -1.39; Pd 0.00 -2.79 -1.42; Pd -2.72 1.83 -1.52; Pd 2.72 1.83 -1.52; Pd 0.00 -1.32 -3.84"}, "saddle of the exchange": {"energy_over_the_lowest_site_eV": 0.615, "nearest_neighbours_A": "1 Pd at 2.25, 1 Pd at 2.27, 1 Pd at 2.43, 1 Pd at 2.61", "height_over_the_clean_slab's_outermost_atom_A": 1.55, "most_displaced_atom_of_the_slab": "Pd, by 1.21 Å, with its neighbours 1 W at 2.25, 1 Pd at 2.47 Å", "adatom's_Bader_charge_e": 0.97, "adatom's_Hirshfeld_moment_muB": 0.92, "cell's_moment_muB": 0.64, "change_in_the_work_function_eV": -0.42, "adatom's_rough_share_of_the_motion_along_the_path": 0.05, "atoms_around_the_adatom_A": "W 0.00 0.00 0.00; Pd -0.81 -2.03 -0.53; Pd 0.92 1.10 -1.76; Pd -1.84 0.84 -1.35; Pd 1.87 -1.34 -1.23; Pd -0.59 3.28 -1.53; Pd -3.24 -1.48 -1.50; Pd -0.57 0.12 -3.83; Pd 3.51 0.88 -1.53; Pd 2.14 3.28 -1.50"}, "end of the exchange": {"energy_over_the_lowest_site_eV": -3.176, "nearest_neighbours_A": "1 Pd at 2.36, 1 Pd at 2.56, 2 Pd at 2.57, 2 Pd at 2.59, 1 Pd at 2.63, 1 Pd at 2.65, 1 Pd at 2.73, 1 Pd at 2.82", "height_over_the_clean_slab's_outermost_atom_A": -0.24, "most_displaced_atom_of_the_slab": "Pd, by 2.11 Å, with its neighbours 1 W at 2.36 Å", "place": "in the place of the atom that it pushed out", "adatom's_Bader_charge_e": 1.31, "adatom's_Hirshfeld_moment_muB": 0.0, "change_in_the_work_function_eV": -0.5, "atoms_around_the_adatom_A": "W 0.00 0.00 0.00; Pd -0.91 -0.24 2.16; Pd -0.08 1.54 -2.04; Pd 2.55 -0.03 0.31; Pd 1.29 -0.82 -2.06; Pd 1.23 2.25 0.32; Pd -1.41 -0.80 -2.03; Pd 1.21 -2.31 0.32; Pd -1.41 2.22 0.35; Pd -1.42 -2.31 0.33; Pd -2.80 -0.04 0.27; Pd 2.62 1.53 -2.05; Pd -0.08 -3.14 -2.05; Pd -2.77 1.53 -2.05"}, "other site 1": {"energy_over_the_lowest_site_eV": 0.121, "place": "an fcc hollow (above no atom of the second layer)", "nearest_neighbours_A": "3 Pd at 2.30", "height_over_the_clean_slab's_outermost_atom_A": 1.58, "most_displaced_atom_of_the_slab": "Pd, by 0.18 Å", "adatom's_Bader_charge_e": 0.89, "adatom's_Hirshfeld_moment_muB": 0.91, "cell's_moment_muB": 0.42, "change_in_the_work_function_eV": -0.6, "atoms_around_the_adatom_A": "W 0.00 0.00 0.00; Pd 1.49 -0.86 -1.52; Pd 0.00 1.73 -1.52; Pd -1.50 -0.86 -1.52; Pd 2.70 1.56 -1.52; Pd 0.00 -3.11 -1.52; Pd -2.70 1.56 -1.52; Pd -1.35 0.78 -3.86; Pd 0.00 -1.55 -3.86; Pd 1.35 0.78 -3.86"}}, "clean_surface": {"work_function_eV": {"r²SCAN+rVV10": 5.35, "PBEsol": 5.39, "RPBE": 5.09}, "top_layer's_d_band_centre_from_the_Fermi_level_eV": {"r²SCAN+rVV10": {"Pd": -1.93}}}, "free_atom": {"moment_muB": {"r²SCAN+rVV10": 6.0, "PBEsol": 6.0, "RPBE": 6.0}, "note": "Each is that method's lowest state, while the real atom has 4 unpaired electrons (by ASE's table)."}, "run_times": ["r²SCAN+rVV10 relaxation of a bulk metal in the DFT code (2 atoms): 12 s on 8 vCPUs (AMD EPYC).", "r²SCAN+rVV10 relaxation of a clean slab (80 atoms): 532 s on 16 vCPUs (AMD EPYC).", "search for sites and paths on the learned potential PET-MAD-S v1.6.0 (81 atoms): 228 s on 8 vCPUs (Intel Xeon).", "r²SCAN+rVV10 single points that steer the search in the DFT code, 6 runs (81 atoms): 138 to 451 s each on 16 vCPUs (AMD EPYC, Intel Xeon).", "search for sites and paths on the learned potential PET-OMAD-S v1.0.0, corrected to the DFT points so far, 4 runs (81 atoms): 263 to 784 s each on 8 vCPUs (AMD EPYC).", "r²SCAN+rVV10 points that settle a minimum, and its search for lower states, in the DFT code, 3 runs (81 atoms): 790 to 1,381 s each on 16 vCPUs (Intel Xeon).", "r²SCAN+rVV10 points that settle a saddle, and its search for lower states, in the DFT code, 4 runs (81 atoms): 714 to 2,484 s each on 16 vCPUs (AMD EPYC, Intel Xeon).", "r²SCAN+rVV10 single point of a clean slab, with the search for lower states, in the DFT code (80 atoms): 730 s on 16 vCPUs (AMD EPYC).", "r²SCAN+rVV10 states of a free atom in the DFT code (1 atoms): 31 s on 8 vCPUs (AMD EPYC).", "PBEsol relaxation of a bulk metal in the DFT code (2 atoms): 8 s on 8 vCPUs (AMD EPYC).", "PBEsol relaxation of a clean slab, 2 runs (80 atoms): 20 to 292 s each on 16 vCPUs (AMD EPYC).", "PBEsol single point of a clean slab, with the search for lower states, in the DFT code (80 atoms): 504 s on 16 vCPUs (AMD EPYC).", "PBEsol states of a free atom in the DFT code (1 atoms): 13 s on 8 vCPUs (AMD EPYC).", "PBEsol points that settle a minimum, and its search for lower states, in the DFT code, 2 runs (81 atoms): 536 to 554 s each on 16 vCPUs (Intel Xeon).", "PBEsol points that settle a saddle, and its search for lower states, in the DFT code, 3 runs (81 atoms): 441 to 1,221 s each on 16 vCPUs (AMD EPYC, Intel Xeon).", "RPBE relaxation of a bulk metal in the DFT code (2 atoms): 8 s on 8 vCPUs (AMD EPYC).", "RPBE relaxation of a clean slab, 2 runs (80 atoms): 31 to 265 s each on 16 vCPUs (AMD EPYC).", "RPBE single point of a clean slab, with the search for lower states, in the DFT code (80 atoms): 757 s on 16 vCPUs (Intel Xeon).", "RPBE states of a free atom in the DFT code (1 atoms): 13 s on 8 vCPUs (AMD EPYC).", "RPBE points that settle a minimum, and its search for lower states, in the DFT code, 2 runs (81 atoms): 1,422 to 1,493 s each on 16 vCPUs (Intel Xeon).", "RPBE points that settle a saddle, and its search for lower states, in the DFT code, 3 runs (81 atoms): 577 to 764 s each on 16 vCPUs (AMD EPYC)."]}